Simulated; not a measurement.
{"formula": "Cu2As", "space_group": "P4/nmm", "property": "relaxed structure and formation energy", "method": {"name": "r²SCAN", "program": "dft", "known_error": "On compounds other than oxides and halides in our tests, it missed measured formation enthalpies by 0.06 eV per atom and volumes by 1.6% on average. Its competing phases and elements may have used any of our builds. Put on one zero, their energies agreed within 0.13 meV per atom in nine of ten, but about one magnetic run in fifty ended in another state."}, "notes": ["A learned potential took the relaxation's first steps, and DFT finished it. No distortion of lower symmetry was looked for, except any that an order of spins or orbitals brings, so the crystal may be unstable against one.", "The hull is built from a list of measured and predicted phases of these elements, in the same method. Most of those were relaxed by a learned potential and then loosely by DFT, which in a few left the potential's cell as it was.", "In our tests the cohesive energies of 22 transition metals missed by 0.4 eV per atom on average, and a compound carries its elements' errors in proportion.", "The states at the Fermi level are averaged over about 0.1 eV.", "A label such as Cu1 counts that element's sites, in the structure's order.", "The formation energy is relative to fcc Cu and black As (not its usual form).", "Our list of phases has no other structure of this formula, so none was compared."], "structure": {"origin_choice": 2, "cell": {"a": 3.785, "c": 5.855}, "sites": [["Cu", "2a", 0.75, 0.25, 0], ["Cu", "2c", 0.25, 0.25, 0.3007], ["As", "2c", 0.25, 0.25, 0.7145]], "relaxed_in": "r²SCAN", "before_relaxation": {"source": "a measured one from the Crystallography Open Database", "space_group": "P4/nmm", "origin_choice": 2, "cell": {"a": 3.788, "c": 5.942}, "sites": [["Cu", "2a", 0.75, 0.25, 0], ["Cu", "2c", 0.25, 0.25, 0.303], ["As", "2c", 0.25, 0.25, 0.709]]}}, "values": {"formation_energy_eV_per_atom": 0.011, "energy_above_hull_meV_per_atom": 16, "cohesive_energy_eV_per_atom": 3.54, "band_gap_eV": 0.0, "states_at_fermi_level_per_eV_per_atom": 0.32, "unenhanced_sommerfeld_coefficient_mJ_per_K2_per_mol_of_atoms": 0.76, "density_g_per_cm3": 8.0, "volume_Å3_per_atom": 13.98, "magnetic_order": "none", "dimensions_of_bonding": 3, "is_polar": false, "nearest_neighbours_Å": {"Cu–As": 2.42}, "neighbours": {"Cu1": "4 As at 2.53 Å and 8 Cu (4 at 2.58 and 4 at 2.68 Å) [CuAs₄ tetrahedron, angles 97 to 116°]", "Cu2": "5 As (1 at 2.42 and 4 at 2.68 Å) and 4 Cu at 2.58 Å", "As": "9 Cu (1 at 2.42, 4 at 2.53 and 4 at 2.68 Å)"}, "lowest_mixture_of_other_formulas": [{"formula": "Cu", "share_of_atoms": 0.633}, {"formula": "CuAs10", "space_group": "P-1", "share_of_atoms": 0.367, "formation_energy_eV_per_atom": -0.011, "structure_is_by_analogy": true}], "energy_above_that_mixture_meV_per_atom": 16}, "measured": ["Measured at an unlisted temperature: a = 3.788 Å and c = 5.942 Å (Naud and Priest, Materials Research Bulletin 7, 783, 1972; COD 1527863). The relaxed volume is 1.6% smaller. In the measured cell, the relaxed fractional coordinates put every atom within 0.04 Å of its measured place.", "Measured: volume 14.21 Å³/atom (diffraction)."], "notes_on_the_results": {"notes": ["Through its 4 As, Cu1 shares edges with 8 Cu, and corners with 16 Cu (Cu–As–Cu 97 to 131°). Through its 5 As, Cu2 shares edges with 12 Cu, and corners with 16 Cu (Cu–As–Cu 123 to 176°).", "The relaxed crystal is itself among the listed phases, one from the Materials Project, and the Materials Project or the COD lists a sample in its space group.", "No lower state came from starting with parallel spins."]}, "run_times": {"relaxation_and_ground_state": ["r²SCAN single point, 5 runs (6 atoms): from 8 s (100 k-points, spin-polarised) to 11 s (384 k-points, spin-polarised, light settings) on 4 vCPUs, summing to 47 s.", "r²SCAN relaxation (6 atoms, 490 k-points, 4 steps): 12 s on 4 vCPUs (Intel Xeon).", "r²SCAN relaxation (6 atoms, 972 k-points, 4 steps): 5 s on 16 vCPUs (AMD EPYC).", "r²SCAN single point with band energies (6 atoms, 512 k-points, bands at 224 k-points): 17 s on 4 vCPUs (AMD EPYC).", "Together these used 6.4 vCPU-minutes."]}}